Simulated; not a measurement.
{"formula": "AgAlSe2", "space_group": "P-4m2", "property": "Raman spectrum", "method": {"name": "harmonic modes at Γ, from force constants by displacements in r²SCAN+rVV10, and Born charges and Raman tensors by perturbation theory in r²SCAN, with Placzek's formula for a powder's areas at 532 nm and 300 K, off resonance", "program": "The DFT code, with our own scripts for the modes, their symmetries and their areas", "known_error": "In our tests on 40 insulators, half of 110 measured Raman lines were met within 1.4%, and nine in ten within 7%; the line of largest area was the one that is measured strongest in 8 of 10 crystals (whose spectra we took from memory), and no efficiency was set against a measured one."}, "notes": ["Strongest means of largest area. Widths aren't calculated, and a narrow line may stand taller.", "Only a few kinds of bond are examined in naming a mode's motion, so it may also stretch others.", "Stability away from Γ wasn't calculated.", "The remaining notes are on the crystal's structure and ground state.", "r²SCAN+rVV10 puts Cu's and Ag's filled d levels too high, so such a compound's gap is typically 0.6 to 1.1 eV too narrow, and can close."], "caution": "Some of these results are doubtful; see the notes after them.", "values": {"lines_allowed_by_symmetry": 6, "strongest_line_cm-1": 198, "strongest_line_percent_of_area": 68, "strongest_line_efficiency_1e-9_per_cm_per_sr": 1200, "total_efficiency_1e-9_per_cm_per_sr": 1700, "lines": [{"frequency_cm-1": 46, "symmetry": "E", "area_percent_of_strongest": null, "kinetic_energy_and_motion": "Se 44%, Ag 41%, Al 15%"}, {"frequency_cm-1": 144, "symmetry": "B2", "area_percent_of_strongest": 9, "kinetic_energy_and_motion": "Ag 63%, Se 33%"}, {"frequency_cm-1": 145, "symmetry": "E", "area_percent_of_strongest": 37, "kinetic_energy_and_motion": "Se 76%, Ag 22%"}, {"frequency_cm-1": 198, "symmetry": "A1", "area_percent_of_strongest": 100, "kinetic_energy_and_motion": "Se 100%"}, {"frequency_cm-1": 321, "symmetry": "E", "area_percent_of_strongest": "<1", "kinetic_energy_and_motion": "Al 74%, Se 26%; stretches Al–Se"}, {"frequency_cm-1": 399, "symmetry": "B2", "area_percent_of_strongest": "<1", "kinetic_energy_and_motion": "Al 87%; stretches Al–Se"}], "optical_modes_by_where_symmetry_allows_them": {"Raman": "A1", "Raman and infrared": "2B2 + 3E"}, "mean_electronic_permittivity": 6.13}, "structure": {"cell": {"a": 3.921, "c": 6.309}, "sites": [["Ag", "1a", 0, 0, 0], ["Al", "1c", 0.5, 0.5, 0.5], ["Se", "2g", 0, 0.5, 0.2788]], "relaxed_in": "r²SCAN+rVV10", "starting_structure": "a calculated one from the Alexandria database"}, "ground_state": {"method": "r²SCAN+rVV10", "program": "dft", "energy_above_hull_meV_per_atom": 36, "magnetic_order": "none"}, "notes_on_the_results": {"notes": ["Its lines under 50 cm⁻¹ aren't counted among the strongest, in the shares or in the efficiencies. They lie close to the laser's own line, and their areas go nearly as the inverse square of an unsure frequency. As calculated, and in percent of the strongest line above 50 cm⁻¹, the area is 74 at 46 cm⁻¹.", "In the vibration at 198 cm⁻¹, with the largest move of an atom taken as 0.1 Å, the first-order changes of length include +0.06 Å for Al–Se (2.41 Å long) and −0.07 Å for Ag–Se (2.63 Å long).", "With a least direct gap of only 1.31 eV in r²SCAN+rVV10, the Raman strengths are rough, and in our test a gap of 1.2 eV gave ZnO the wrong strongest line. They grow fast as a gap narrows, so any error in the gap shows in them, and a laser of 2.33 eV that is near the real gap, or above it, gives other strengths, by resonance.", "Polar modes are given at their transverse frequencies, with only the Raman area that is scattered within about 15 cm⁻¹ of those. Their longitudinal and oblique waves scatter at other frequencies, up to 421 cm⁻¹, and are left out of the lines, the total and the shares.", "The remaining notes are on the crystal's structure and ground state.", "The crystal lies 36 meV per atom above another structure of this formula, a measured one (COD 1509160) in space group I-42d."]}, "run_times": {"this_property": ["r²SCAN+rVV10 finite-difference Γ-point phonons with their ground state (4 atoms, 216 k-points): 18 s on 16 vCPUs (AMD EPYC).", "r²SCAN DFPT permittivity and Born charges with their ground state (4 atoms, 216 k-points, further k-points of its own for the field's response): 30 s on 4 vCPUs (AMD EPYC).", "r²SCAN DFPT Raman tensors and χ⁽²⁾ with their ground state (4 atoms, 144 k-points, 847-point k-mesh for the density and further k-points of its own for the field's response): 2.2 min on 16 vCPUs (AMD EPYC).", "Together these used 41 vCPU-minutes."]}}